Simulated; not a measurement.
{"subject": "Diffusion of Sn along the coincidence interface of Cu(001) with TiN(001)", "series": ["Solutes and the host's own atoms diffusing along the coincidence interface of Cu(001) with TiN(001), in which the moving element changes", "Diffusion of Sn along interfaces of Cu (fcc), in which the liner or cap changes"], "method": "Plane-wave PAW r²SCAN, at a cutoff of 510 eV, with no spin–orbit coupling, zero-point energy, tunnelling or entropy. The periodic cell has 177 sites and one defect, 9.1 Å from its images. Its size is fixed, as are the atoms at its second interface, 15.0 Å away through the Cu and 8.7 Å on the other side. The perfect crystal's cell has 108 sites, and meshes that are about as dense. A learned potential proposed the defect's forms and the hops between them, some of several atoms at once, from 4.5 Å into the Cu, where heights are negative, to 1.0 Å beyond the interface. The guest wasn't tried on the sites of the TiN or inside that, where it may lie lower. An optimiser of ours then relaxed on r²SCAN's forces the forms that might be lowest, and the forms and saddles of the lowest routes, aiming at 0.03 eV/Å, on 5 k-points and with a Gaussian smearing of 0.25 eV. Those runs had no spin. It passed by those of the host's hops that the potential, corrected by the case's DFT results, put about 0.3 eV or more under their route's top. Hops in which atoms pass from site to site in a ring round the cell were left out. Each relaxed hop was traced from end to end, in steps that move no atom by more than about 1 Å, so a short one may have no points but its ends and its top. No frequencies were calculated. Each energy is a single point on 30 k-points, with a search for lower electronic states, extrapolated from a smearing of 0.15 eV. There the program solves a few k-points and interpolates to the rest, and the search's trials take a coarser mesh. The other methods are such single points on r²SCAN's deciding structures, on 30 k-points, scaled to their own volume of Cu: PBEsol (480 eV, lengths × 0.9964) and RPBE (480 eV, lengths × 1.0269). Lengths, charges and moments are r²SCAN's. A route is a chain of hops that carries Sn on without end, at least partly along the named direction, and its migration barrier is its highest point over that defect's lowest form. A guest and its vacancy or extra atom travel together, within about half the cell's width, so routes on which they part are left out. Each activation energy counts from the lowest state in its own cell, so where the interface binds the mover it can have a higher one than the crystal and still carry more. An activation energy adds the cost of forming that defect from the lowest state of Sn in the same cell, with the host's atoms taken from or given to the perfect crystal.", "known_errors": "In random cases without a gap, a second search, twice as hard and on another potential, changed the easiest direction's value by 0.03 eV on average (2% of the mean value), and by over 0.1 eV in 4 of 32, and the other direction's by 0.02 eV on average (1% of the mean value), and by over 0.1 eV in 3 of 32. In tests, mostly of metals' grain boundaries, a new search in a cell of about twice the area changed the easiest direction's value by 0.15 eV on average (8% of the mean value), and by over 0.1 eV in 7 of 12, and the other direction's by 0.13 eV on average (6% of the mean value), and by over 0.1 eV in 3 of 11. One ordered boundary or interface at 0 K isn't a real one, which is more disordered and has many routes.", "lab_check": "This sort missed its lab check, of activation energies along wires' interfaces. Differences between liners or caps were off by 0.39 eV, or 128% of their measured size. Real liners and caps are often amorphous, and ours are crystals.", "clean_interface": {"method": "r²SCAN", "surface_cells_of_wire_and_partner": [13, 9], "angle_between_their_shortest_lattice_vectors_deg": 33.7, "wire_strain_percent": 0, "partner_principal_strains_percent": [1.5, 1.5], "wire_thickness_A": 15.0, "partner_thickness_A": 8.6, "wire_atoms_in_a_full_layer": 13, "wire_atoms_added_at_the_interface": 1, "wires_outer_layers": [{"atoms": 14, "spacing_from_the_partners_first_layer_A": 2.32}], "pairs_across_the_interface": {"Cu-N": {"shortest_A": 1.99, "within_2.44_A": {"pairs_per_nm2": 7.2, "mean_A": 2.01}}, "Cu-Ti": {"shortest_A": 2.67, "within_3.5_A": {"pairs_per_nm2": 45.7, "mean_A": 2.96}}}, "work_of_separation_J_m2": 1.44, "parted_face": "The faces keep the interface's own arrangement or number of atoms, so they aren't both perfect.", "work_of_adhesion_against_a_perfect_face_J_m2": 1.32, "work_of_parting_one_layer_within_the_wire_J_m2": 2.85, "found_by": "learned potentials' searches over translations and the number of the wire's atoms, with the lowest forms relaxed in r²SCAN. The orientation and termination were chosen, and the interface was kept sharp."}, "doubts": ["Some of these results are doubtful; see the notes after them."], "in_the_perfect_crystal": [{"defect": "Sn on a site", "searched": {"PET-MAD": {"starts": 5, "forms": 1}, "r²SCAN": {"forms": 1}}, "forms": [{"form": "A", "Sn": {"neighbours_A": {"Cu": [2.61, 2.61, 2.61, 2.61, 2.62, 2.62, 2.62, 2.62, 2.62, 2.62, 2.62, 2.62]}, "next_atom_beyond_those_A": 3.59, "Voronoi_volume_A3": 12.7, "from_the_nearest_Cu_site_A": 0.0, "Bader_charge_e": 0.35}, "over_the_lowest_form_eV": {"r²SCAN": 0.0}}], "lowest_form_over_the_lowest_state_of_Sn_here_eV": {"r²SCAN": 0.0, "PBEsol": 0.0, "RPBE": 0.0}}, {"defect": "Sn in place of Cu, with one Cu vacancy", "searched": {"PET-MAD": {"starts": 20, "forms": 6, "paths": 10}, "r²SCAN": {"forms": 2, "paths": 2, "further_tops_looked_at": 1}}, "forms": [{"form": "A", "Sn": {"neighbours_A": {"Cu": [2.56, 2.56, 2.56, 2.56, 2.61, 2.61, 2.68, 2.68, 2.68, 2.68, 2.74]}, "next_atom_beyond_those_A": 3.41, "Voronoi_volume_A3": 14.0, "from_the_nearest_Cu_site_A": 0.2, "Bader_charge_e": 0.36}, "emptiest_Cu_site_before_it_was_emptied": {"neighbours_A": {"Cu": [2.53, 2.53, 2.53, 2.53, 2.53, 2.53, 2.53, 2.53, 2.53, 2.53, 2.53, 2.53]}, "next_atom_beyond_those_A": 3.58, "Voronoi_volume_A3": 11.4}, "nearest_atom_to_that_site_now_A": 2.33, "Sn_to_that_A": 2.33, "over_the_lowest_form_eV": {"r²SCAN": 0.0}}, {"form": "B", "Sn": {"neighbours_A": {"Cu": [2.61, 2.61, 2.61, 2.61, 2.61, 2.62, 2.62, 2.62, 2.63, 2.63, 2.63, 2.63]}, "next_atom_beyond_those_A": 3.57, "Voronoi_volume_A3": 12.7, "from_the_nearest_Cu_site_A": 0.02, "Bader_charge_e": 0.35}, "emptiest_Cu_site_before_it_was_emptied": {"neighbours_A": {"Cu": [2.53, 2.53, 2.53, 2.53, 2.53, 2.53, 2.53, 2.53, 2.53, 2.53, 2.53, 2.53]}, "next_atom_beyond_those_A": 3.58, "Voronoi_volume_A3": 11.4}, "nearest_atom_to_that_site_now_A": 2.43, "Sn_to_that_A": 4.36, "over_the_lowest_form_eV": {"r²SCAN": 0.33}}], "lowest_form_over_the_lowest_state_of_Sn_here_eV": {"r²SCAN": 0.82, "PBEsol": 0.91, "RPBE": 0.72}, "main_hops": [{"hop": 1, "between_forms": ["A", "A"], "atoms_that_move_A": [["Sn", 2.13]], "Sn_at_the_top": {"neighbours_A": {"Cu": [2.45, 2.45, 2.45, 2.45, 2.79, 2.79, 2.79, 2.79]}, "next_atom_beyond_those_A": 3.32, "Voronoi_volume_A3": 15.6, "Bader_charge_e": 0.43}, "top_over_its_two_ends_eV": {"r²SCAN": [0.51, 0.51]}, "top_over_the_lowest_form_eV": {"r²SCAN": 0.51}}, {"hop": 2, "between_forms": ["A", "B"], "atoms_that_move_A": [["Cu", 2.42]], "Cu_at_the_top": {"neighbours_A": {"Cu": [2.33, 2.34, 2.35, 2.35]}, "next_atom_beyond_those_A": 2.73, "Voronoi_volume_A3": 14.5, "Bader_charge_e": 0.07}, "top_over_its_two_ends_eV": {"r²SCAN": [0.86, 0.52]}, "top_over_the_lowest_form_eV": {"r²SCAN": 0.86}}], "lowest_route_in_any_direction": {"hops_in_a_repeat": 7, "repeat_A": 2.53, "highest_hop": 2, "migration_barrier_eV": {"r²SCAN": 0.86, "PBEsol": 0.86, "RPBE": 0.73}}}, {"defect": "Sn as an interstitial, or on a site beside an interstitial Cu atom", "not_calculated": "The learned potential put this defect's forms, and any routes that it found, over 1 eV above another's."}], "at_the_interface": [{"defect": "Sn on a site", "searched": {"PET-MAD": {"starts": 30, "forms": 14}, "r²SCAN": {"forms": 2}}, "forms": [{"form": "A", "Sn": {"height_A": -2.56, "neighbours_A": {"Cu": [2.58, 2.6, 2.65, 2.69, 2.71, 2.72, 2.76, 2.8, 2.8, 2.83, 2.84, 3.08, 3.12, 3.19]}, "next_atom_beyond_those_A": 3.48, "Voronoi_volume_A3": 14.7, "from_the_nearest_Cu_site_A": 0.07, "Bader_charge_e": 0.34}, "over_the_lowest_form_eV": {"r²SCAN": 0.0}}], "lowest_form_over_the_lowest_state_of_Sn_here_eV": {"r²SCAN": 0.0, "PBEsol": 0.0, "RPBE": 0.0}}, {"defect": "Sn in place of Cu, with one Cu vacancy", "searched": {"PET-MAD": {"starts": 292, "forms": 218, "paths": 473}, "r²SCAN": {"forms": 26, "paths": 15, "further_tops_looked_at": 13}}, "forms": [{"form": "A", "Sn": {"height_A": -2.51, "neighbours_A": {"Cu": [2.64, 2.66, 2.66, 2.67, 2.72, 2.73, 2.79, 2.8, 2.82, 2.86, 2.88, 3.02, 3.05, 3.26]}, "next_atom_beyond_those_A": 3.54, "Voronoi_volume_A3": 15.0, "from_the_nearest_Cu_site_A": 0.14, "Bader_charge_e": 0.32}, "emptiest_Cu_site_before_it_was_emptied": {"height_A": -1.56, "neighbours_A": {"Cu": [2.34, 2.36, 2.4, 2.42, 2.43, 2.45, 2.57, 2.57, 2.81], "Ti": [2.69]}, "next_atom_beyond_those_A": 3.22, "Voronoi_volume_A3": 11.8}, "nearest_atom_to_that_site_now_A": 1.96, "Sn_to_that_A": 4.06, "over_the_lowest_form_eV": {"r²SCAN": 0.0}}, {"form": "B", "Sn": {"height_A": -2.54, "neighbours_A": {"Cu": [2.62, 2.62, 2.63, 2.67, 2.68, 2.68, 2.73, 2.8, 2.84, 2.87, 2.99, 3.01]}, "next_atom_beyond_those_A": 3.37, "Voronoi_volume_A3": 15.1, "from_the_nearest_Cu_site_A": 0.12, "Bader_charge_e": 0.32}, "emptiest_Cu_site_before_it_was_emptied": {"height_A": -1.44, "neighbours_A": {"Cu": [2.35, 2.36, 2.41, 2.51, 2.51, 2.59, 2.61, 2.69, 2.81], "Ti": [2.67]}, "next_atom_beyond_those_A": 3.06, "Voronoi_volume_A3": 12.7}, "nearest_atom_to_that_site_now_A": 2.12, "Sn_to_that_A": 2.48, "over_the_lowest_form_eV": {"r²SCAN": 0.06}}, {"form": "C", "Sn": {"height_A": -1.32, "neighbours_A": {"Cu": [2.55, 2.61, 2.61, 2.62, 2.65, 2.75, 2.77, 2.88], "Ti": [2.75], "N": [2.92, 3.18]}, "next_atom_beyond_those_A": 3.24, "Voronoi_volume_A3": 15.2, "from_the_nearest_Cu_site_A": 0.24, "Bader_charge_e": 0.13}, "emptiest_Cu_site_before_it_was_emptied": {"height_A": -0.77, "neighbours_A": {"N": [1.99]}, "next_atom_beyond_those_A": 2.41, "Voronoi_volume_A3": 12.0}, "nearest_atom_to_that_site_now_A": 1.36, "Sn_to_that_A": 2.21, "host_atoms_well_off_their_sites": 1, "over_the_lowest_form_eV": {"r²SCAN": 0.48}}, {"form": "D", "Sn": {"height_A": -1.39, "neighbours_A": {"Cu": [2.51, 2.54, 2.57, 2.59, 2.65, 2.73, 2.77, 3.09], "Ti": [2.83], "N": [2.83]}, "next_atom_beyond_those_A": 3.35, "Voronoi_volume_A3": 15.9, "from_the_nearest_Cu_site_A": 0.22, "Bader_charge_e": 0.12}, "emptiest_Cu_site_before_it_was_emptied": {"height_A": -1.26, "neighbours_A": {"Cu": [2.4, 2.48, 2.51, 2.51, 2.54, 2.54, 2.54, 2.65, 3.0], "N": [2.57], "Ti": [2.74]}, "next_atom_beyond_those_A": 3.21, "Voronoi_volume_A3": 12.7}, "nearest_atom_to_that_site_now_A": 2.15, "Sn_to_that_A": 2.39, "over_the_lowest_form_eV": {"r²SCAN": 0.59}}, {"form": "E", "Sn": {"height_A": -1.25, "neighbours_A": {"Cu": [2.55, 2.55, 2.66, 2.68, 2.79, 2.84, 2.86, 2.93, 3.11], "N": [2.56], "Ti": [2.94, 3.18]}, "next_atom_beyond_those_A": 3.42, "Voronoi_volume_A3": 16.1, "from_the_nearest_Cu_site_A": 0.63, "Bader_charge_e": 0.28}, "emptiest_Cu_site_before_it_was_emptied": {"height_A": -1.39, "neighbours_A": {"Cu": [2.44, 2.44, 2.45, 2.47, 2.48, 2.48, 2.56, 2.61, 2.87], "Ti": [2.76], "N": [2.86]}, "next_atom_beyond_those_A": 3.27, "Voronoi_volume_A3": 12.6}, "nearest_atom_to_that_site_now_A": 1.83, "Sn_to_that_A": 1.83, "over_the_lowest_form_eV": {"r²SCAN": 0.62}}], "main_hops": [{"hop": 1, "between_forms": ["D", "D"], "atoms_that_move_A": [["Sn", 2.23]], "Sn_at_the_top": {"height_A": -1.43, "neighbours_A": {"Cu": [2.43, 2.43, 2.72, 2.72, 2.73, 2.73], "Ti": [2.7]}, "next_atom_beyond_those_A": 3.13, "Voronoi_volume_A3": 16.9, "Bader_charge_e": 0.11}, "top_over_its_two_ends_eV": {"r²SCAN": [0.35, 0.35]}, "top_over_the_lowest_form_eV": {"r²SCAN": 0.94}}, {"hop": 2, "between_forms": ["one that isn't listed", "one that isn't listed"], "atoms_that_move_A": [["Cu", 2.27]], "Cu_at_the_top": {"height_A": -1.31, "neighbours_A": {"Cu": [2.37, 2.41, 2.44, 2.53, 2.8, 2.96], "Sn": [2.58], "Ti": [2.64], "N": [2.81]}, "next_atom_beyond_those_A": 3.22, "Voronoi_volume_A3": 14.7, "Bader_charge_e": -0.09}, "top_over_the_lowest_form_eV": {"r²SCAN": 0.95}}, {"hop": 3, "between_forms": ["one that isn't listed", "one that isn't listed"], "atoms_that_move_A": [["Cu", 2.25]], "Cu_at_the_top": {"height_A": -1.27, "neighbours_A": {"Cu": [2.35, 2.39, 2.43, 2.9, 2.9], "Sn": [2.58], "N": [2.71], "Ti": [2.74]}, "next_atom_beyond_those_A": 3.03, "Voronoi_volume_A3": 15.1, "Bader_charge_e": -0.07}, "top_over_the_lowest_form_eV": {"r²SCAN": 0.99}}, {"hop": 4, "between_forms": ["one that isn't listed", "one that isn't listed"], "atoms_that_move_A": [["Cu", 1.95], ["Cu", 1.76], ["Cu", 1.16]], "Cu_at_the_top": {"height_A": -1.11, "neighbours_A": {"Cu": [2.36, 2.42, 2.45, 2.6, 2.63, 2.91], "N": [2.43], "Ti": [2.66]}, "next_atom_beyond_those_A": 2.99, "Voronoi_volume_A3": 14.6, "Bader_charge_e": -0.01}, "top_over_the_lowest_form_eV": {"r²SCAN": 1.0}}, {"hop": 5, "between_forms": ["C", "E"], "atoms_that_move_A": [["Cu", 2.42], ["Cu", 1.42]], "Cu_at_the_top": {"height_A": -1.06, "neighbours_A": {"Cu": [2.35, 2.41, 2.43, 2.57, 2.6, 2.96], "N": [2.46], "Ti": [2.57], "Sn": [2.71]}, "next_atom_beyond_those_A": 3.18, "Voronoi_volume_A3": 13.3, "Bader_charge_e": -0.16}, "top_over_its_two_ends_eV": {"r²SCAN": [0.59, 0.45]}, "top_over_the_lowest_form_eV": {"r²SCAN": 1.07}}], "lowest_route_along_[110]": {"hops_in_a_repeat": 30, "repeat_A": {"[110]": 12.64, "[-110]": 2.53}, "highest_hop": 5, "migration_barrier_eV": {"r²SCAN": 1.07, "PBEsol": 1.09, "RPBE": 0.82}}, "lowest_route_along_[-110]": {"hops_in_a_repeat": 30, "repeat_A": {"[110]": 12.64, "[-110]": 2.53}, "highest_hop": 5, "migration_barrier_eV": {"r²SCAN": 1.07, "PBEsol": 1.09, "RPBE": 0.82}}}, {"defect": "Sn as an interstitial, or on a site beside an interstitial Cu atom", "searched": {"PET-MAD": {"starts": 252, "forms": 130, "paths": 914}, "r²SCAN": {"forms": 14, "paths": 12, "further_tops_looked_at": 9}}, "forms": [{"form": "A", "Sn": {"height_A": -2.65, "neighbours_A": {"Cu": [2.6, 2.63, 2.68, 2.72, 2.73, 2.73, 2.76, 2.8, 2.89, 2.92, 2.99, 3.03, 3.05, 3.1]}, "next_atom_beyond_those_A": 3.39, "Voronoi_volume_A3": 15.0, "from_the_nearest_Cu_site_A": 0.1, "Bader_charge_e": 0.37}, "Cu_atom_farthest_off_a_site": {"height_A": -1.46, "neighbours_A": {"Cu": [2.32, 2.32, 2.34, 2.35, 2.6, 2.61, 2.65, 2.66], "Ti": [2.61]}, "next_atom_beyond_those_A": 3.1, "Voronoi_volume_A3": 12.4, "from_the_nearest_Cu_site_A": 1.25}, "Sn_to_that_A": 3.1, "host_atoms_well_off_their_sites": 3, "over_the_lowest_form_eV": {"r²SCAN": 0.0}}, {"form": "B", "Sn": {"height_A": -1.47, "neighbours_A": {"Cu": [2.45, 2.48, 2.49, 2.62, 2.63, 2.64, 2.8, 2.86, 2.97], "Ti": [2.86], "N": [3.0]}, "next_atom_beyond_those_A": 3.36, "Voronoi_volume_A3": 14.5, "from_the_nearest_Cu_site_A": 1.14, "Bader_charge_e": 0.18}, "Cu_atom_farthest_off_a_site": {"height_A": -0.76, "neighbours_A": {"N": [2.0], "Cu": [2.33, 2.34]}, "next_atom_beyond_those_A": 2.61, "Voronoi_volume_A3": 12.3, "from_the_nearest_Cu_site_A": 1.25}, "Sn_to_that_A": 4.47, "host_atoms_well_off_their_sites": 4, "over_the_lowest_form_eV": {"r²SCAN": 0.86}}, {"form": "C", "Sn": {"height_A": -1.63, "neighbours_A": {"Cu": [2.35, 2.46, 2.5, 2.55, 2.57, 2.6, 2.65, 2.99], "Ti": [2.85]}, "next_atom_beyond_those_A": 3.04, "Voronoi_volume_A3": 13.8, "from_the_nearest_Cu_site_A": 1.08, "Bader_charge_e": 0.11}, "Cu_atom_farthest_off_a_site": {"height_A": -3.8, "neighbours_A": {"Cu": [2.29, 2.32, 2.34, 2.38, 2.38, 2.61, 2.68, 2.76], "Sn": [2.35]}, "next_atom_beyond_those_A": 2.91, "Voronoi_volume_A3": 11.5, "from_the_nearest_Cu_site_A": 1.28}, "Sn_to_that_A": 2.35, "host_atoms_well_off_their_sites": 2, "over_the_lowest_form_eV": {"r²SCAN": 1.14}}, {"form": "D", "Sn": {"height_A": -1.63, "neighbours_A": {"Cu": [2.35, 2.46, 2.5, 2.55, 2.57, 2.59, 2.65, 2.99], "Ti": [2.84]}, "next_atom_beyond_those_A": 3.03, "Voronoi_volume_A3": 13.8, "from_the_nearest_Cu_site_A": 1.08, "Bader_charge_e": 0.11}, "Cu_atom_farthest_off_a_site": {"height_A": -3.81, "neighbours_A": {"Cu": [2.29, 2.32, 2.34, 2.38, 2.38, 2.61, 2.67, 2.75], "Sn": [2.35]}, "next_atom_beyond_those_A": 2.9, "Voronoi_volume_A3": 11.5, "from_the_nearest_Cu_site_A": 1.29}, "Sn_to_that_A": 2.35, "host_atoms_well_off_their_sites": 2, "over_the_lowest_form_eV": {"r²SCAN": 1.14}}], "main_hops": [{"hop": 1, "between_forms": ["B", "D"], "atoms_that_move_A": [["Sn", 2.16], ["Cu", 1.98], ["Cu", 1.17], ["Cu", 1.09], ["Cu", 0.97], ["Cu", 0.96], ["Cu", 0.95], ["Cu", 0.86]], "Sn_at_the_top": {"height_A": -1.52, "neighbours_A": {"Cu": [2.4, 2.41, 2.52, 2.63, 2.66, 2.67, 2.67, 2.83, 2.85], "Ti": [2.82]}, "next_atom_beyond_those_A": 3.19, "Voronoi_volume_A3": 14.0, "Bader_charge_e": 0.08}, "top_over_its_two_ends_eV": {"r²SCAN": [0.67, 0.39]}, "top_over_the_lowest_form_eV": {"r²SCAN": 1.53}}, {"hop": 2, "between_forms": ["one that isn't listed", "one that isn't listed"], "atoms_that_move_A": [["Cu", 2.39], ["Cu", 2.07], ["Cu", 0.96], ["Sn", 0.9]], "Sn_at_the_top": {"height_A": -1.45, "neighbours_A": {"Cu": [2.54, 2.59, 2.64, 2.65, 2.68, 2.69, 2.71, 2.88, 3.08], "N": [2.85], "Ti": [2.94]}, "next_atom_beyond_those_A": 3.23, "Voronoi_volume_A3": 15.4, "Bader_charge_e": 0.19}, "top_over_the_lowest_form_eV": {"r²SCAN": 1.55}}, {"hop": 3, "between_forms": ["B", "C"], "atoms_that_move_A": [["Cu", 1.74], ["Cu", 1.54], ["Cu", 1.46], ["Cu", 0.92]], "Cu_at_the_top": {"height_A": -1.28, "neighbours_A": {"Cu": [2.26, 2.38, 2.38, 2.41, 2.43, 2.58], "Ti": [2.6]}, "next_atom_beyond_those_A": 2.89, "Voronoi_volume_A3": 12.7, "Bader_charge_e": -0.14}, "top_over_its_two_ends_eV": {"r²SCAN": [0.75, 0.47]}, "top_over_the_lowest_form_eV": {"r²SCAN": 1.61}}], "lowest_route_along_[110]": {"hops_in_a_repeat": 16, "repeat_A": {"[110]": 7.58, "[-110]": 5.06}, "highest_hop": 3, "migration_barrier_eV": {"r²SCAN": 1.61, "PBEsol": 1.73, "RPBE": 1.3}}, "lowest_route_along_[-110]": {"hops_in_a_repeat": 16, "repeat_A": {"[110]": 7.58, "[-110]": 5.06}, "highest_hop": 3, "migration_barrier_eV": {"r²SCAN": 1.61, "PBEsol": 1.73, "RPBE": 1.3}}}], "result": {"in the perfect crystal": {"carried_in_r²SCAN_by": "Sn in place of Cu, with one Cu vacancy", "activation_energy_eV": {"r²SCAN": 1.68, "PBEsol": 1.78, "RPBE": 1.46}}, "along [110]": {"carried_in_r²SCAN_by": "Sn in place of Cu, with one Cu vacancy", "activation_energy_eV": {"r²SCAN": 1.31, "PBEsol": 1.31, "RPBE": 1.1}}, "along [-110]": {"carried_in_r²SCAN_by": "Sn in place of Cu, with one Cu vacancy", "activation_energy_eV": {"r²SCAN": 1.31, "PBEsol": 1.31, "RPBE": 1.1}}, "segregation_energy_eV_negative_if_bound": {"r²SCAN": -0.8, "PBEsol": -0.81, "RPBE": -0.72}, "easiest_top_over_the_lowest_state_in_the_perfect_crystal_eV": {"r²SCAN": 0.51, "PBEsol": 0.5, "RPBE": 0.38}, "easiest_direction_less_the_perfect_crystal_eV": {"r²SCAN": -0.37, "PBEsol": -0.46, "RPBE": -0.35}, "agreement": "The methods agree on the sign. In r²SCAN, PBEsol and RPBE the activation energy is lower along the interface. They span 0.11 eV, or 24% of the largest.", "with_the_segregation_energy_counted": {"about": "That difference plus the segregation energy is the change in the activation energy of the flux of Sn, while it's dilute and in equilibrium with the perfect crystal. A strongly bound one soon fills its sites, and then gains less.", "easiest_direction_less_the_perfect_crystal_eV": {"r²SCAN": -1.17, "PBEsol": -1.27, "RPBE": -1.07}, "agreement": "The methods agree on the sign. In r²SCAN, PBEsol and RPBE that flux has a lower activation energy along the interface. They span 0.20 eV, or 16% of the largest."}, "log10_rates": {"about": "The common logarithm of (kT/h) exp(−E/kT), per second, with that activation energy as E. The prefactor is assumed, and entropies and correlation are left out, so it may be off by a few powers of ten.", "at_100_C": {"easiest direction": {"r²SCAN": -4.8, "PBEsol": -4.8, "RPBE": -2.0, "spread": 2.8}, "perfect crystal": {"r²SCAN": -9.8, "PBEsol": -11.2, "RPBE": -6.8, "spread": 4.4}}, "at_400_C": {"easiest direction": {"r²SCAN": 3.3, "PBEsol": 3.3, "RPBE": 4.9, "spread": 1.6}, "perfect crystal": {"r²SCAN": 0.6, "PBEsol": -0.2, "RPBE": 2.2, "spread": 2.4}}}}, "structures": {"of": "Sn in place of Cu, with one Cu vacancy, at the interface, relaxed in r²SCAN", "cell_A": [[-7.5849, 5.0566, 0.0], [-5.0566, -7.5849, 0.0], [3.7924, -2.5283, 23.6599]], "interface_at_z_A": 11.83, "symbols": "Ti N Ti N Ti N Ti N Ti N Ti N Ti N Ti N Ti N Cu Cu Cu Cu Cu Cu Cu Cu Cu Cu Cu Cu Cu Ti N Ti N Ti N Ti N Ti N Ti N Ti N Ti N Ti N Ti N Ti N Ti N Ti N Ti N Ti N Ti N Ti N Ti N Ti N Ti N Ti N Ti N Ti N Ti N Ti N Ti N Ti N Cu Cu Cu Cu Cu Cu Cu Cu Cu Cu Cu Cu Cu Cu Cu Cu Cu Cu Cu Cu Cu Cu Cu Cu Cu Cu Cu Cu Cu Cu Cu Cu Cu Cu Cu Cu Cu Cu Cu Cu Cu Cu Cu Cu Cu Cu Cu Cu Cu Cu Cu Cu Cu Cu Cu Cu Cu Cu Cu Cu Cu Cu Cu Cu Cu Cu Cu Cu Cu Cu Cu Cu Cu Cu Cu Cu Cu Cu Cu Cu Cu Cu Cu Cu Cu Cu Cu Cu Cu Cu Sn", "lowest_form_A": [[10.54, 2.14, 19.23], [12.64, 2.53, 19.19], [7.21, -2.96, 19.23], [9.26, -2.53, 19.24], [8.89, -0.43, 19.23], [10.96, -0.0, 19.24], [13.02, 0.43, 19.23], [10.11, -6.74, 19.23], [9.68, -4.68, 19.23], [11.78, -4.2, 19.31], [11.34, -2.1, 19.23], [13.5, -1.66, 19.32], [8.01, 3.84, 19.24], [10.11, 4.21, 19.23], [4.63, -1.31, 19.24], [6.72, -0.87, 19.32], [6.32, 1.26, 19.27], [8.45, 1.66, 19.31], [6.32, 1.26, 21.86], [13.81, -1.35, 21.41], [8.88, -1.25, 21.75], [8.76, 1.35, 21.41], [8.83, 3.83, 21.75], [11.39, -6.36, 21.75], [11.34, -1.28, 21.75], [11.37, 1.24, 21.68], [6.3, -3.79, 21.67], [6.41, -1.18, 21.41], [13.93, 1.26, 21.67], [8.85, -3.77, 21.68], [11.46, -3.88, 21.41], [4.26, 0.86, 12.95], [6.32, 1.26, 13.01], [5.89, 3.33, 13.02], [8.01, 3.78, 13.03], [2.53, -1.64, 13.0], [4.63, -1.28, 13.0], [6.74, -0.83, 13.02], [8.84, -0.44, 12.98], [8.38, 1.66, 12.99], [10.54, 2.1, 12.98], [10.13, 4.12, 13.02], [7.15, -2.94, 13.0], [9.27, -2.56, 12.99], [11.37, -2.12, 12.95], [10.94, 0.02, 12.94], [13.08, 0.41, 12.97], [12.62, 2.51, 13.0], [9.66, -4.65, 12.91], [6.31, 1.25, 15.12], [8.42, 1.68, 15.05], [8.01, 3.79, 15.07], [10.11, 4.2, 15.04], [4.63, -1.27, 15.07], [6.74, -0.85, 15.06], [8.85, -0.43, 15.07], [10.95, -0.01, 15.02], [10.52, 2.08, 15.09], [12.64, 2.52, 15.03], [7.16, -2.95, 15.07], [9.27, -2.54, 15.02], [11.37, -2.11, 15.06], [5.9, 3.36, 15.06], [13.05, 0.41, 15.06], [2.52, -1.69, 15.03], [9.7, -4.64, 15.06], [4.21, 0.84, 15.04], [8.42, 1.68, 17.19], [10.53, 2.1, 17.19], [10.12, 4.2, 17.16], [7.17, -2.95, 17.19], [6.74, -0.84, 17.19], [8.85, -0.43, 17.19], [10.95, 0.0, 17.16], [13.06, 0.42, 17.18], [12.64, 2.52, 17.16], [9.69, -4.64, 17.18], [9.28, -2.54, 17.15], [11.38, -2.11, 17.19], [13.48, -1.7, 17.18], [8.0, 3.79, 17.2], [10.11, -6.73, 17.16], [4.64, -1.27, 17.19], [11.8, -4.22, 17.19], [6.32, 1.26, 17.24], [7.58, 2.56, 23.44], [15.14, -0.02, 23.43], [10.09, 0.03, 23.44], [10.1, 2.51, 23.4], [5.09, -2.5, 23.43], [12.64, -5.08, 23.44], [12.66, -0.01, 23.4], [12.64, 2.53, 23.42], [7.56, -2.51, 23.4], [7.61, 0.01, 23.43], [10.13, -5.03, 23.4], [10.14, -2.55, 23.44], [12.62, -2.53, 23.44], [5.07, 6.34, 1.55], [7.57, -3.79, 1.55], [7.59, 3.8, 1.55], [2.53, -1.26, 1.54], [2.54, 1.28, 1.56], [10.12, -1.25, 1.56], [10.12, 3.8, 1.55], [5.05, -1.25, 1.54], [5.06, 1.26, 1.56], [5.06, 3.81, 1.57], [7.59, -1.26, 1.57], [7.58, 1.28, 1.56], [10.1, 1.27, 1.57], [6.33, 5.08, 3.34], [1.27, 0.01, 3.34], [8.86, 2.55, 3.35], [8.85, 5.08, 3.34], [3.79, 0.0, 3.35], [3.8, 2.54, 3.35], [11.38, 2.54, 3.35], [6.31, -2.52, 3.34], [6.32, 0.01, 3.36], [6.32, 2.55, 3.36], [8.86, -2.53, 3.34], [8.85, 0.01, 3.35], [11.39, 0.02, 3.35], [2.53, -1.25, 5.17], [2.53, 1.27, 5.15], [10.13, 3.83, 5.14], [5.04, -1.27, 5.15], [5.04, 1.28, 5.14], [5.07, 3.83, 5.13], [7.59, -3.78, 5.12], [7.58, -1.28, 5.11], [7.6, 1.28, 5.12], [7.6, 3.85, 5.13], [10.12, -1.25, 5.11], [10.14, 1.29, 5.14], [12.68, 1.29, 5.16], [3.78, 0.03, 6.95], [3.77, 2.6, 6.92], [6.32, -2.53, 6.99], [6.34, -0.02, 6.86], [6.33, 2.58, 6.85], [6.34, 5.08, 7.01], [8.82, -2.54, 6.92], [8.87, -0.04, 6.88], [8.85, 2.59, 6.86], [8.87, 5.07, 7.03], [11.42, 0.02, 6.92], [11.42, 2.61, 6.92], [8.86, -5.03, 6.98], [5.13, 1.39, 8.54], [4.99, 3.86, 8.85], [7.64, -1.35, 8.81], [7.59, 1.15, 8.57], [7.58, 3.6, 8.73], [10.05, -1.25, 8.72], [10.12, 1.39, 8.49], [10.04, 3.96, 9.15], [5.17, -1.16, 8.7], [12.62, 1.33, 8.78], [7.58, -3.79, 8.82], [10.09, -3.66, 8.75], [6.23, 2.44, 10.46], [13.28, 0.2, 10.99], [8.81, -0.64, 10.96], [8.87, 1.89, 10.41], [4.76, -1.7, 11.06], [4.04, 0.53, 10.39], [10.99, 0.2, 10.3], [11.41, 2.53, 10.59], [7.14, -2.7, 10.98], [6.48, 0.01, 10.44], [9.08, -4.5, 10.86], [11.29, -2.15, 10.9], [8.03, 4.04, 11.08], [2.58, -1.42, 9.32]], "top_of_the_easiest_route_A": [[10.54, 2.14, 19.23], [12.64, 2.53, 19.19], [7.21, -2.96, 19.23], [9.26, -2.53, 19.24], [8.89, -0.43, 19.23], [10.96, -0.0, 19.24], [13.02, 0.43, 19.23], [10.11, -6.74, 19.23], [9.68, -4.68, 19.23], [11.78, -4.2, 19.31], [11.34, -2.1, 19.23], [13.5, -1.66, 19.32], [8.01, 3.84, 19.24], [10.11, 4.21, 19.23], [4.63, -1.31, 19.24], [6.72, -0.87, 19.32], [6.32, 1.26, 19.27], [8.45, 1.66, 19.31], [6.32, 1.26, 21.86], [13.81, -1.35, 21.41], [8.88, -1.25, 21.75], [8.76, 1.35, 21.41], [8.83, 3.83, 21.75], [11.39, -6.36, 21.75], [11.34, -1.28, 21.75], [11.37, 1.24, 21.68], [6.3, -3.79, 21.67], [6.41, -1.18, 21.41], [13.93, 1.26, 21.67], [8.85, -3.77, 21.68], [11.46, -3.88, 21.41], [4.25, 0.79, 13.03], [6.36, 1.25, 13.11], [5.97, 3.38, 13.05], [8.04, 3.8, 13.01], [2.59, -1.66, 12.98], [4.68, -1.26, 13.0], [6.81, -0.82, 13.06], [8.86, -0.4, 12.93], [8.47, 1.72, 13.03], [10.58, 2.11, 12.95], [10.09, 4.22, 12.98], [7.19, -2.94, 13.0], [9.32, -2.57, 12.96], [11.41, -2.12, 12.99], [10.96, 0.02, 12.94], [13.12, 0.4, 12.93], [12.68, 2.52, 12.99], [9.73, -4.65, 12.99], [6.35, 1.27, 15.13], [8.46, 1.69, 15.07], [8.04, 3.8, 15.09], [10.14, 4.21, 15.02], [4.67, -1.27, 15.09], [6.77, -0.85, 15.08], [8.89, -0.42, 15.08], [10.98, 0.0, 15.01], [10.56, 2.11, 15.06], [12.66, 2.52, 15.02], [7.19, -2.96, 15.06], [9.3, -2.53, 15.02], [11.39, -2.11, 15.07], [5.92, 3.37, 15.07], [13.08, 0.42, 15.06], [2.55, -1.69, 15.03], [9.72, -4.64, 15.08], [4.24, 0.84, 15.07], [8.44, 1.68, 17.19], [10.54, 2.11, 17.19], [10.12, 4.21, 17.16], [7.18, -2.95, 17.18], [6.76, -0.84, 17.19], [8.86, -0.42, 17.19], [10.96, 0.0, 17.15], [13.07, 0.42, 17.18], [12.65, 2.52, 17.15], [9.7, -4.64, 17.2], [9.29, -2.53, 17.16], [11.39, -2.11, 17.19], [13.49, -1.68, 17.19], [8.01, 3.79, 17.21], [10.12, -6.74, 17.16], [4.65, -1.26, 17.21], [11.81, -4.22, 17.19], [6.33, 1.26, 17.24], [7.56, 2.55, 23.43], [15.11, -0.03, 23.42], [10.07, 0.03, 23.43], [10.07, 2.5, 23.39], [5.07, -2.51, 23.43], [12.62, -5.08, 23.43], [12.64, -0.02, 23.39], [12.62, 2.53, 23.42], [7.54, -2.52, 23.39], [7.59, -0.0, 23.43], [10.11, -5.03, 23.39], [10.11, -2.56, 23.43], [12.59, -2.54, 23.42], [5.02, 6.32, 1.54], [7.53, -3.8, 1.54], [7.55, 3.79, 1.53], [2.48, -1.27, 1.53], [2.5, 1.27, 1.55], [10.07, -1.27, 1.55], [10.07, 3.8, 1.53], [5.01, -1.26, 1.53], [5.01, 1.25, 1.54], [5.01, 3.8, 1.55], [7.55, -1.27, 1.55], [7.54, 1.27, 1.54], [10.06, 1.25, 1.55], [6.26, 5.05, 3.31], [1.2, 0.0, 3.32], [8.79, 2.54, 3.32], [8.78, 5.05, 3.32], [3.72, -0.01, 3.33], [3.74, 2.52, 3.34], [11.31, 2.52, 3.32], [6.25, -2.53, 3.31], [6.26, 0.0, 3.33], [6.26, 2.52, 3.32], [8.78, -2.54, 3.33], [8.78, 0.0, 3.33], [11.32, 0.0, 3.33], [2.43, -1.29, 5.11], [2.43, 1.26, 5.11], [10.03, 3.8, 5.11], [4.97, -1.29, 5.1], [4.98, 1.25, 5.11], [5.0, 3.8, 5.1], [7.48, -3.8, 5.1], [7.49, -1.28, 5.09], [7.51, 1.28, 5.11], [7.5, 3.79, 5.11], [10.04, -1.26, 5.09], [10.04, 1.28, 5.11], [12.57, 1.27, 5.1], [3.66, -0.04, 6.83], [3.72, 2.56, 6.85], [6.2, -2.54, 6.93], [6.23, -0.05, 6.88], [6.24, 2.54, 6.9], [6.21, 5.05, 6.95], [8.69, -2.54, 6.86], [8.75, -0.01, 6.83], [8.77, 2.57, 6.9], [8.72, 5.03, 6.91], [11.32, 0.03, 6.88], [11.29, 2.55, 6.92], [8.72, -5.09, 6.9], [4.92, 1.25, 8.56], [4.95, 3.77, 8.8], [7.4, -1.33, 8.87], [7.54, 1.17, 8.56], [7.45, 3.79, 8.73], [2.32, -1.28, 8.79], [9.98, -1.23, 8.49], [9.99, 1.3, 8.62], [10.08, 3.84, 8.86], [4.85, -1.26, 8.59], [12.49, 1.26, 8.77], [7.48, -3.8, 8.73], [10.02, -3.8, 8.51], [13.34, 0.27, 10.9], [8.51, -0.15, 10.83], [8.75, 2.48, 10.38], [3.59, 0.22, 10.36], [10.96, -0.07, 10.29], [11.18, 2.33, 10.69], [7.01, -2.95, 11.02], [5.66, -0.94, 10.77], [8.71, -4.9, 10.49], [9.22, -2.48, 10.29], [11.55, -2.31, 10.99], [8.66, 5.12, 10.44], [6.3, 1.69, 10.69]]}, "notes_on_the_results": {"doubts": ["For Sn as an interstitial, or on a site beside an interstitial Cu atom, at the interface: in this narrow cell it can travel through its periodic image, by a closed row of displaced atoms or by leaving a part of itself behind, which is no lone defect's route. Such forms, and the hops whose proposed paths do so, were set aside. "]}, "run_times": ["search for forms and paths on the learned potential PET-MAD, 31 runs (107 to 178 atoms): 2 to 6,841 s each on 8 vCPUs (AMD EPYC, Intel Xeon).", "search for forms and paths on the learned potential PET-MAD, 3 runs (176 to 178 atoms): 2,141 to 5,875 s each on 16 vCPUs (AMD EPYC, Intel Xeon).", "force constants on the learned potential PET-MAD, from which DFT's optimiser starts, 29 runs (176 to 178 atoms): 44 to 345 s each on 8 vCPUs (AMD EPYC, Intel Xeon).", "r²SCAN relaxations of forms, paths and saddles in the DFT code, 37 runs (176 to 178 atoms): 16 to 141 s each on one H100.", "r²SCAN single point, with a search for lower electronic states, in the DFT code, 20 runs (108 to 178 atoms): 38 to 113 s each on one H100.", "PBEsol stresses of the perfect crystal, for its lattice, in the DFT code (1 atoms): 4 s on 16 vCPUs (AMD EPYC).", "PBEsol single point, with a search for lower electronic states, in the DFT code, 10 runs (107 to 178 atoms): 24 to 60 s each on one H100.", "RPBE stresses of the perfect crystal, for its lattice, in the DFT code (1 atoms): 5 s on 16 vCPUs (AMD EPYC).", "RPBE single point, with a search for lower electronic states, in the DFT code, 10 runs (107 to 178 atoms): 24 to 48 s each on one H100.", "r²SCAN single point, with a search for lower electronic states, in the DFT code (177 atoms): 82 s on one H200.", "PBEsol single point, with a search for lower electronic states, in the DFT code (177 atoms): 43 s on one H200.", "RPBE single point, with a search for lower electronic states, in the DFT code (177 atoms): 40 s on one H200.", "r²SCAN relaxations of forms, paths and saddles in the DFT code, 5 runs (107 to 108 atoms): 200 to 435 s each on 8 vCPUs (AMD EPYC, AMD EPYC 9755).", "r²SCAN single point, with a search for lower electronic states, in the DFT code, 4 runs (107 atoms): 656 to 791 s each on 16 vCPUs (AMD EPYC, Intel Xeon, Intel Xeon 6975P-C)."]}